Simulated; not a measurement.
{"formula": "RbLiTl2Cl8", "space_group": "R32", "property": "effective masses", "method": {"name": "r²SCAN+rVV10 without spin–orbit coupling or phonons, as the bare bands' conductivity masses, averaged over each edge's carriers at 300 K", "program": "The DFT code and BoltzTraP2 26.3.1", "known_error": "In our tests against HSE06 with spin–orbit coupling, r²SCAN's mean masses were 8% off for the electrons of 12 semiconductors and 13% off for the holes of nine, which were mostly too light."}, "notes": ["A carrier's mass is the harmonic mean over directions.", "The distance to the next band is the least at one k-point, among the states within 0.1 eV of the edge.", "Coordinates of k are in the reciprocal axes of the conventional cell.", "The remaining notes are on the crystal's structure and ground state.", "The gap of a halide in r²SCAN+rVV10 is typically 25 to 35% too narrow, by our tests."], "structure": {"cell": {"a": 6.377, "c": 28.577}, "sites": [["Rb", "3a", 0, 0, 0], ["Li", "3b", 0, 0, 0.5], ["Tl", "6c", 0, 0, 0.248], ["Cl", "6c", 0, 0, 0.3339], ["Cl", "18f", -0.0025, 0.3702, 0.2264]], "relaxed_in": "r²SCAN+rVV10", "starting_structure": "a calculated one from the Alexandria database"}, "values": {"electron_mass_mₑ": 0.73, "electron_masses_by_direction_mₑ": {"in the ab plane": 0.63, "along c": 1.1}, "electron_density_of_states_mass_mₑ": 0.71, "effective_density_of_conduction_states_at_300_K_per_cm3": 1.5e+19, "conduction_bottom_at": "Γ", "distance_to_the_next_conduction_band_eV": 0.3, "hole_mass_mₑ": 2.7, "hole_masses_by_direction_mₑ": {"in the ab plane": 2.1, "along c": 5.8}, "hole_density_of_states_mass_mₑ": 3.8, "effective_density_of_valence_states_at_300_K_per_cm3": 1.8e+20, "valence_top_at": "near k = (0, 0, 1.2)", "distance_to_the_next_valence_band_eV": 0.0}, "ground_state": {"method": "r²SCAN+rVV10", "program": "dft", "energy_above_hull_meV_per_atom": 68, "magnetic_order": "none"}, "run_times": {"this_property": ["r²SCAN+rVV10 single point with band energies, 2 runs (12 atoms, 36 k-points): 8 s (bands at 1 k-point) and 20 s (bands at 28 k-points) on 4 vCPUs (Intel Xeon).", "r²SCAN+rVV10 single point with band energies, 4 runs (12 atoms, 36 k-points): from 14 s (bands at 135 k-points) to 43 s (bands at 320 k-points) on 16 vCPUs (Intel Xeon), summing to 95 s.", "BoltzTraP2, band interpolation and Boltzmann transport (12 atoms, 9 bands, 225 irreducible k-points): 5 s on 4 vCPUs (AMD EPYC).", "Together these used 28 vCPU-minutes."]}}